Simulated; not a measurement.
{"formula": "Y5Ni2Au2", "space_group": "Cmce", "property": "relaxed structure and formation energy", "method": {"name": "r²SCAN", "program": "our DFT code", "known_error": "On alloys and other crystals with few anions or none in our tests, it missed measured formation enthalpies by 0.05 eV per atom and volumes by 1.5% on average. Its competing phases and elements may have used any of our builds. Put on one zero, their energies agreed within 0.13 meV per atom in nine of ten, but about one magnetic run in fifty ended in another state."}, "notes": ["A learned potential took the relaxation's first steps, and DFT finished it. No distortion of lower symmetry was looked for, except any that an order of spins or orbitals brings, so the crystal may be unstable against one.", "The values with spin–orbit coupling rest on a further run, with no atom moved. All the others leave it out. In our tests on six compounds, our DFT code and VASP differed by 0.01 eV per atom on average in the coupling's effect on the formation energy.", "The hull is built from a list of measured and predicted phases of these elements, in the same method. Most of those were relaxed by a learned potential and then loosely by DFT, which in a few left the potential's cell as it was.", "In our tests the cohesive energies of 22 transition metals missed by 0.4 eV per atom on average, and a compound carries its elements' errors in proportion.", "The states at the Fermi level are averaged over about 0.1 eV.", "A label such as Y1 counts that element's sites, in the structure's order.", "The formation energy is relative to hcp Y (ferromagnetic in r²SCAN, unlike the real metal; the moments lower that metal by about 40 meV per Y atom), ferromagnetic fcc Ni and fcc Au.", "Our list of phases has no other structure of this formula, so none was compared."], "values": {"formation_energy_eV_per_atom": -0.557, "energy_above_hull_meV_per_atom": 58, "cohesive_energy_eV_per_atom": 4.64, "band_gap_eV": 0.0, "states_at_fermi_level_per_eV_per_atom": 0.68, "unenhanced_sommerfeld_coefficient_mJ_per_K2_per_mol_of_atoms": 1.6, "density_g_per_cm3": 7.59, "volume_Å3_per_atom": 23.24, "magnetic_order": "none", "formation_energy_with_spin_orbit_eV_per_atom": -0.574, "band_gap_with_spin_orbit_eV": 0.0, "states_at_fermi_level_with_spin_orbit_per_eV_per_atom": 0.68, "dimensions_of_bonding": 3, "is_polar": false, "nearest_neighbours_Å": {"Ni–Ni": 2.3, "Y–Au": 2.94, "Y–Ni": 2.94}, "neighbours": {"Y1": "4 Ni (2 at 2.94 and 2 at 2.97 Å), 2 Au at 3.29 Å and 8 Y (4 at 3.40 and 4 at 3.42 Å)", "Y2": "3 Au (1 at 2.94, 1 at 2.96 and 1 at 3.06 Å), 3 Ni (1 at 2.99, 1 at 3.02 and 1 at 3.03 Å) and 3 Y (1 at 3.40, 1 at 3.42 and 1 at 3.65 Å)", "Ni": "1 Ni at 2.30 Å and 8 Y at 2.94 to 3.03 Å", "Au": "7 Y at 2.94 to 3.29 Å"}, "shortest_distances_of_other_pairs_Å": {"Au–Au": 3.84}, "lowest_mixture_of_other_formulas": [{"formula": "YNi", "space_group": "Pnma", "share_of_atoms": 0.444, "formation_energy_eV_per_atom": -0.374, "structure_is_from": "the Materials Project"}, {"formula": "Y2Au", "space_group": "Pnma", "share_of_atoms": 0.333, "formation_energy_eV_per_atom": -0.709, "structure_is_from": "the Materials Project"}, {"formula": "YAu", "space_group": "Cmcm", "share_of_atoms": 0.222, "formation_energy_eV_per_atom": -0.957, "structure_is_from": "the Materials Project"}], "energy_above_that_mixture_meV_per_atom": 58}, "structure": {"cell": {"a": 15.656, "b": 7.249, "c": 7.371}, "sites": [["Y", "4a", 0, 0, 0], ["Y", "16g", 0.1333, 0.1765, 0.3238], ["Ni", "8f", 0, 0.1107, 0.612], ["Au", "8d", 0.2099, 0, 0]], "relaxed_in": "r²SCAN", "before_relaxation": {"source": "a calculated one from the Alexandria database", "space_group": "Cmce", "cell": {"a": 15.576, "b": 7.287, "c": 7.492}, "sites": [["Y", "4a", 0, 0, 0], ["Y", "16g", 0.1319, 0.1743, 0.3243], ["Ni", "8f", 0, 0.1143, 0.6158], ["Au", "8d", 0.2095, 0, 0]]}}, "notes_on_the_results": {"notes": ["No lower state came from starting with parallel or opposed spins."]}, "run_times": {"relaxation_and_ground_state": ["The learned potential PET-OMat, first guess at the structure, which DFT may not use (18 atoms): 7 s on 4 vCPUs (AMD EPYC).", "Our DFT code, r²SCAN single point, 2 runs (18 atoms): 18 s (90 k-points, light settings) and 52 s (36 k-points, spin-polarised) on 4 vCPUs (Intel Xeon).", "Our DFT code, r²SCAN single point, 10 runs (18 atoms): from 13 s (240 k-points) to 53 s (90 k-points, spin-polarised, light settings) on 16 vCPUs, summing to 4.3 min.", "Our DFT code, r²SCAN relaxation (18 atoms, 90 k-points, 6 steps): 11 s on 16 vCPUs (AMD EPYC).", "Our DFT code, r²SCAN single point with band energies (18 atoms, 120 k-points, bands at 127 k-points): 28 s on 16 vCPUs (Intel Xeon).", "Our DFT code, r²SCAN single point with density of states (18 atoms, 48 k-points, 384-point k-mesh for the density of states): 8 s on 16 vCPUs (AMD EPYC).", "Our DFT code, r²SCAN+SOC single point with density of states (18 atoms, 48 k-points, 384-point k-mesh for the density of states): 50 s on 16 vCPUs (Intel Xeon).", "Together these used 99 vCPU-minutes."]}}